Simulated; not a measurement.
{"formula": "InGaAs2", "space_group": "P-4m2", "property": "point defect", "of": {"defect": "Ga on In's site"}, "method": {"name": "DD-RSH-CAM supercell at one k-point, with the atoms held where r²SCAN+rVV10 left them after a search in PBEsol, and corrected for its size", "program": "VASP 6.6.1, with our DFT code for the band gap and the permittivities, and pydefect 0.10.1 for the correction", "known_error": "This sort of defect wasn't checked systematically, but donors' levels deeper than 0.1 eV were 0.4 eV from measured ones on average, and anion vacancies' 0.2 eV."}, "notes": ["An electron that might trap itself beside it wasn't sought. Only the nearest neighbours are listed, so longer bonds may be left out."], "caution": "Some of these results are doubtful; see the notes after them.", "values": {"host_band_gap_eV": 0.8, "stable_charges": [0], "transition_levels": []}, "structure": {"cell": {"a": 4.136, "c": 5.898}, "sites": [["In", "1a", 0, 0, 0], ["Ga", "1c", 0.5, 0.5, 0.5], ["As", "2g", 0, 0.5, 0.2702]], "relaxed_in": "r²SCAN+rVV10", "starting_structure": "a calculated one from the Materials Project"}, "ground_state": {"method": "r²SCAN+rVV10", "program": "our DFT code", "energy_above_hull_meV_per_atom": 23, "magnetic_order": "none"}, "notes_on_the_results": {"notes": ["Charges from +2 to −2 were calculated, in a supercell of 48 atoms whose images lie 11.0 Å apart. There, at one mean-value k-point, away from Γ, VASP relaxed 13 defect structures with PBEsol, and then, with r²SCAN+rVV10, the best at each charge that the defect held. A relaxation stops, often at its first step in the second functional, once it is predicted to gain under 4 meV more in the first or 8 meV in the second, and that gain is counted. One that runs out of steps may have up to 50 meV left. The size correction (after Kumagai and Oba) uses a static permittivity of 14.7 to 15.3 by axis. Across a direct gap of only 0.37 eV that permittivity may be too large, and so the correction too small.", "VASP then ran DD-RSH-CAM on one of the defect's structures and on the perfect cell, with the atoms held. Those are the states that were stable in r²SCAN or might become so, and the hybrid hasn't tested any other charge. The valence-band top is the perfect cell's highest level, moved by r²SCAN's step from its k-point to the true top, and the gap of 0.8 eV is DD-RSH-CAM's by our DFT code. DD-RSH-CAM's share of exact exchange falls from 100% at short range to 8% at long range, which is the inverse of the crystal's electronic permittivity, and is half way between at 0.4 Å.", "The defect is neutral at every Fermi level, with no level found in the gap. No positive state was found to be stable in the gap. No negative state was found to be stable in the gap.", "Counting from the valence-band top, the study from r²SCAN+rVV10's energies, in HSE06's gap of 0.7 eV, has no level in the gap.", "At a charge of 0, it has 4 As at 2.47 Å, where In had 4 As at 2.61 Å.", "The remaining notes are on the crystal's structure and ground state.", "Another structure of this formula, one from Alexandria in space group I-42d, lies 15 meV per atom below the crystal.", "In r²SCAN+rVV10, a gap as narrow as this crystal's is often half the real one, or less."]}, "run_times": {"this_property": ["Our DFT code, r²SCAN DFPT permittivity and Born charges with their ground state (4 atoms, 392 k-points, further k-points of its own for the field's response): 67 s on 4 vCPUs (AMD EPYC).", "Our DFT code, RPA@r²SCAN dielectric matrix at one q-point with its ground state (4 atoms, 4 k-points, 905 empty bands, 150 eV screening cutoff): 5 s on 16 vCPUs (AMD EPYC).", "Our DFT code, DD-RSH-CAM single point (4 atoms, 245 k-points): 20 s on 16 vCPUs (AMD EPYC).", "Our DFT code, DD-RSH-CAM's screened stand-in single point with band energies (4 atoms, 245 k-points, bands at 1 k-point): 24 s on 16 vCPUs (AMD EPYC).", "Our DFT code, r²SCAN single point, 2 runs (4 atoms): 5 s (96 k-points) and 10 s (392 k-points) on 4 vCPUs (AMD EPYC).", "Our DFT code, r²SCAN single point with band energies, 4 runs (4 atoms): from 6 s (216 k-points, bands at 3 k-points) to 14 s (216 k-points, bands at 138 k-points) on 4 vCPUs (AMD EPYC), summing to 34 s.", "Our DFT code, HSE06 single point with band energies (4 atoms, 245 k-points, bands at 1 k-point): 33 s on 16 vCPUs (AMD EPYC).", "Our DFT code, r²SCAN DFPT Γ-point phonons, permittivity and Born charges with their ground state (4 atoms, 392 k-points, further k-points of its own for the field's response): 38 s on 16 vCPUs (AMD EPYC).", "pydefect, finite-size charge corrections, 12 runs: 2 to 3 s each on 4 vCPUs (AMD EPYC), summing to 33 s.", "Its runs, timed or not, include those on the perfect crystal, and the semilocal search for the defect's structures."]}}